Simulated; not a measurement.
{"formula": "C32H28N2S4", "space_group": "P-1", "property": "band gap", "method": {"name": "HSE06, without phonons or spin–orbit coupling, but for the values that name the coupling", "program": "dft", "known_error": ""}, "notes": ["Coordinates of k are in the reciprocal axes of the conventional cell."], "values": {"band_gap_eV": 3.7, "gap_type": "indirect, but nearly direct", "valence_top_at": "zone-boundary point k = (−0.5, 0.5, 0.5)", "conduction_bottom_at": "zone-boundary point k = (0.5, −0.5, 0)", "least_direct_gap_eV": 3.72, "least_direct_gap_at": "zone-boundary point k = (−0.5, 0.5, 0.5)", "band_gap_with_spin_orbit_eV": 3.7}, "structure": {"cell": {"a": 6.329, "b": 9.565, "c": 11.847, "alpha": 90.08, "beta": 103.27, "gamma": 106.97}, "sites": [["C", "2i", 0.0109, 0.189, 0.2504], ["C", "2i", 0.0529, 0.4289, 0.3342], ["C", "2i", 0.1397, 0.3355, 0.2813], ["C", "2i", 0.1616, 0.6216, 0.6427], ["C", "2i", 0.1692, 0.1932, 0.5679], ["C", "2i", 0.2041, 0.8615, 0.726], ["C", "2i", 0.2095, 0.2602, 0.6779], ["C", "2i", 0.2564, 0.163, 0.0896], ["C", "2i", 0.2891, 0.7675, 0.6729], ["C", "2i", 0.3389, 0.6915, 0.0087], ["C", "2i", 0.3375, 0.1471, 0.5356], ["C", "2i", 0.3861, 0.0783, 0.0427], ["C", "2i", 0.4111, 0.7637, 0.2754], ["C", "2i", 0.4207, 0.2837, 0.7565], ["C", "2i", 0.4265, 0.8536, 0.003], ["C", "2i", 0.454, 0.8319, 0.3856], ["H", "2i", 0.0061, 0.1763, 0.507], ["H", "2i", 0.0778, 0.2945, 0.704], ["H", "2i", 0.1567, 0.5414, 0.3592], ["H", "2i", 0.1281, 0.1849, 0.0183], ["H", "2i", 0.1751, 0.6632, 0.0319], ["H", "2i", 0.2273, 0.5482, 0.6009], ["H", "2i", 0.2487, 0.7498, 0.2147], ["H", "2i", 0.3048, 0.9749, 0.7497], ["H", "2i", 0.3084, 0.3778, 0.2658], ["H", "2i", 0.3155, 0.6323, 0.9256], ["H", "2i", 0.3039, 0.0945, 0.4496], ["H", "2i", 0.3223, 0.8685, 0.4095], ["H", "2i", 0.3707, 0.2676, 0.1323], ["H", "2i", 0.457, 0.8093, 0.6564], ["N", "2i", 0.317, 0.9333, 0.0451], ["S", "2i", 0.1091, 0.0568, 0.1912], ["S", "2i", 0.4605, 0.3804, 0.8904]], "relaxed_in": "r²SCAN+rVV10", "starting_structure": "a measured one from the Crystallography Open Database"}, "ground_state": {"method": "r²SCAN+rVV10", "program": "dft", "energy_above_hull_meV_per_atom": 180, "band_gap_eV": 2.85, "magnetic_order": "none"}, "notes_on_the_results": {"notes": ["At their nearest, the two edges' k-points lie 0.27 Å⁻¹ apart.", "Spin–orbit coupling doesn't change the gap in r²SCAN on this structure, and so is taken not to change HSE06's."]}, "run_times": {"this_property": ["HSE06 single point with band energies (66 atoms, 16 k-points, bands at 6 k-points): 36 s on 32 vCPUs (Intel Xeon).", "r²SCAN single point, 2 runs (66 atoms): 14 s (16 k-points) and 14 s (72 k-points) on 16 vCPUs.", "r²SCAN single point with band energies, 3 runs (66 atoms, 16 k-points): from 15 s (bands at 15 k-points) to 37 s (bands at 95 k-points) on 16 vCPUs, summing to 70 s.", "r²SCAN+SOC single point with band energies (66 atoms, 16 k-points, with a search for the band edges over many further k-points): 39 s on 16 vCPUs (Intel Xeon).", "Together these used 56 vCPU-minutes.", "Of these, the runs added for a study of the band edges with spin–orbit coupling (methods run: r²SCAN, r²SCAN+SOC) used 37 vCPU-minutes.", "A calculation may also rest on runs that weren't added for it."]}}